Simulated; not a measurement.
{"formula": "Sb", "space_group": "R-3m", "property": "sound speeds, the Debye temperature, and rough estimates of the thermal conductivity", "method": {"name": "Christoffel's equation for sound, starting from the crystal as relaxed in r²SCAN+D4", "program": "dft", "run_in": "r²SCAN+D4", "by_quantity": ["Debye temperature, longitudinal speed of sound, transverse speed of sound: r²SCAN+D4, from the elastic constants"], "in_general": "The elastic constants, from strained cells in the ground state's own method, give the speeds and the Debye temperature. Cahill's model gives the conductivity of a glass, and Slack's formula a rough one for the crystal, with no scattering calculated and the anharmonicity guessed from Poisson's ratio. In our test on 51 measured crystals, with r²SCAN's elastic constants, Slack's was typically off by a factor of 2.6, either way. The ground state's own program gives the stresses. Our own scripts fit the elastic constants to them, and apply the published formulas."}, "values": {"longitudinal_sound_speed_of_a_polycrystal_in_km/s": 3.39, "shear_sound_speed_of_a_polycrystal_in_km/s": 2.06, "Debye_mean_of_the_sound_speeds_in_km/s": 2.15, "highest_sound_speed_in_any_direction_in_km/s": 4.38, "lowest_sound_speed_in_any_direction_in_km/s": 1.53, "acoustic_impedance_of_a_polycrystal_in_MRayl": 22.3, "Debye_temperature_from_the_elastic_constants_in_K": 204, "least_lattice_thermal_conductivity_at_300_K_by_Cahill's_model_in_W/(m_K)": 0.41, "lattice_thermal_conductivity_at_300_K_by_Slack's_formula_in_W/(m_K)": null}, "structure": {"cell": {"a": 4.327, "c": 11.399}, "sites": [["Sb", "6c", 0, 0, 0.2328]], "relaxed_in": "r²SCAN+D4", "starting_structure": "a measured one from the Crystallography Open Database"}, "notes_on_the_results": {"notes": ["Sound, from the elastic constants by the DFT code's r²SCAN+D4: in a polycrystal 3.39 km/s lengthwise and 2.06 in shear, from a bulk modulus of 38.3 GPa, a shear modulus of 27.9 GPa and a density of 6.56 g/cm³. Its acoustic impedance is 22.3 MRayl.", "The three waves' speeds in km/s are 3.95, 3.01 and 1.53 along a; 2.45, 2.35 and 2.35 along c. Over all directions they range from 1.53 to 4.38.", "Debye temperature: 204 K, from a mean speed of 2.15 km/s, which is over the single crystal's directions and weights the slowest waves most.", "Cahill's model gives 0.41 W/(m K) at 300 K for the conductivity that its lattice would have as a glass, which is roughly the least that it could have.", "In r²SCAN+D4 it is a metal, whose electrons carry and scatter heat, so Slack's estimate is left out.", "A scan of these strained cells with the program dftd4 found no sharp step in D4."]}, "run_times": {"this_calculation": ["r²SCAN+D4 relaxation in a fixed cell for the elastic constants, 5 runs (2 atoms, 19×19×19 k-mesh): from 8 s (1 step) to 95 s (5 steps) on 16 vCPUs, summing to 4.7 min.", "dftd4, D4 dispersion coefficients under strain (2 atoms): 1 s on 4 vCPUs (AMD EPYC).", "Together these used 75 vCPU-minutes."]}}